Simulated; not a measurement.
{"subject": "Segregation of H to the coincidence interface of Mo(110) with O-terminated α-quartz SiO2(0001)", "series": ["Guests at the coincidence interface of Mo(110) with O-terminated α-quartz SiO2(0001), in which the guest changes", "H at the interfaces of Mo (bcc), in which the other material or the faces that meet changes"], "method": "Plane-wave PAW r²SCAN, at a cutoff of 540 eV, with no spin–orbit coupling, zero-point energy or entropy. The periodic cell has 203 sites and one guest for every 1.19 nm² of the interface, 9.5 Å from its images. Its size is fixed, and its second interface, whose atoms are held, is 12.6 Å away across the Mo. The learned potential PET-MAD proposed forms at the interface from 114 starts. r²SCAN relaxed 7 of those forms, mostly the likeliest to be lowest. The perfect crystal, in a cell of 128 sites, was searched likewise. The starts had the guest both on sites and in holes, and an atom that it replaces goes to the perfect crystal. A guest beside a vacancy wasn't tried, and a large one may lie lower there. Nor was it tried on the sites of the SiO2 or inside that, where it may lie lower. Relaxations ran to 0.015 eV/Å, looser than the program's default, on 3 k-points with a Gaussian smearing of 0.25 eV. Each energy is a single point on 20 k-points, at a smearing of 0.15 eV, with a search for lower electronic states, extrapolated to no smearing. In those the program solves a few k-points and interpolates to the rest, which isn't its default, and the search's trials take a coarser mesh. The other cells' meshes are about as dense. The other methods are such single points on r²SCAN's lowest structures, scaled to their own volume of Mo: PBEsol (510 eV, lengths × 0.9932) and RPBE (510 eV, lengths × 1.008). Neighbours are an element's atoms up to 1.25 times as far as its nearest. A segregation energy is a form's energy less that of the guest's lowest form in the perfect crystal, so a negative one means that the interface binds it. Whether the guest would dissolve or precipitate isn't tested.", "known_errors": "In our tests on 6 cases at interfaces, twice the area moved the lowest segregation energy by 0.04 eV on average (8% of the mean size, and at most 0.11 eV), and the change in the work of separation by 0.07 eV on average (8% of the mean size, and at most 0.18 eV). Harder searches on other potentials found a form over 0.05 eV lower, in the bulk or at the interface, in none of 20 random cases, and on the faces in 4 of 20. None of those tests had a compound wire or SiO2. ", "lab_check": "Too few measurements could be compared to pass or fail our segregation energies at interfaces. Against the only one, a loosely measured enthalpy at Al's interface with Al₂O₃, r²SCAN bound the guest too weakly, by 57% of the measured size.", "clean_interface": {"method": "r²SCAN", "surface_cells_of_wire_and_partner": [17, 6], "angle_between_their_shortest_lattice_vectors_deg": 4.7, "wire_strain_percent": 0, "partner_principal_strains_percent": [-0.9, -4.3], "wire_thickness_A": 12.6, "partner_thickness_A": 11.2, "wire_atoms_in_a_full_layer": 17, "wire_atoms_added_at_the_interface": -1, "wires_outer_layers": [{"atoms": 16, "spacing_from_the_partners_first_layer_A": 1.59}], "pairs_across_the_interface": {"Mo-O": {"shortest_A": 2.06, "within_2.64_A": {"pairs_per_nm2": 23.5, "mean_A": 2.2}}, "Mo-Si": {"shortest_A": 2.78, "within_3.18_A": {"pairs_per_nm2": 8.4, "mean_A": 3.01}}}, "parted_face": "The faces keep the interface's own arrangement or number of atoms, so they aren't both perfect.", "work_of_adhesion_against_a_perfect_face_J_m2": 6.02, "work_of_parting_one_layer_within_the_wire_J_m2": 5.9, "bonds_that_the_partners_bare_face_formed_A": {"O-O": [1.44, 1.45, 1.61, 1.62]}, "partner": "Every layer of it has distorted, by 0.21 to 0.85 Å.", "found_by": "learned potentials' searches over translations and the number of the wire's atoms, with the lowest forms relaxed in r²SCAN. The orientation and termination were chosen, and the interface was kept sharp."}, "in_the_perfect_crystal": [{"form": "interstitial", "r²SCAN": {"nearest_site_of_the_clean_cell_A": 1.76, "guest_to_neighbours_A": {"Mo": [1.83, 1.83, 1.83, 1.83]}, "guest_Voronoi_volume_A3": 8.8, "largest_move_of_the_host_A": 0.07, "guest_Bader_charge_e": -0.56}}], "at_the_interface": [{"form": "interstitial, 0.7 Å from the plane, towards the SiO2", "such_places_per_nm2": 0.84, "r²SCAN": {"nearest_site_of_the_clean_cell_A": 1.82, "guest_to_neighbours_A": {"Mo": [1.82, 1.83], "O": [2.41, 2.45, 2.65, 2.8, 3.0]}, "guest_Voronoi_volume_A3": 13.5, "largest_move_of_the_host_A": 0.12, "guest_Bader_charge_e": -0.36, "segregation_energy_eV": -1.08}}, {"form": "interstitial, 0.2 Å from the plane, towards the SiO2", "such_places_per_nm2": 0.84, "r²SCAN": {"nearest_site_of_the_clean_cell_A": 1.81, "guest_to_neighbours_A": {"Mo": [1.86, 1.94, 2.04], "O": [2.42, 2.59, 2.93, 2.97]}, "guest_Voronoi_volume_A3": 13.1, "largest_move_of_the_host_A": 0.09, "guest_Bader_charge_e": -0.42, "segregation_energy_eV": -1.07}}, {"form": "interstitial, 0.1 Å from the plane, towards the SiO2", "such_places_per_nm2": 0.84, "r²SCAN": {"nearest_site_of_the_clean_cell_A": 1.81, "guest_to_neighbours_A": {"Mo": [1.87, 1.93, 2.03], "O": [2.42, 2.6, 2.82, 2.89]}, "guest_Voronoi_volume_A3": 12.7, "largest_move_of_the_host_A": 0.07, "guest_Bader_charge_e": -0.42, "segregation_energy_eV": -1.07}}, {"form": "interstitial, 1.9 Å from the plane", "such_places_per_nm2": 0.84, "r²SCAN": {"nearest_site_of_the_clean_cell_A": 1.93, "guest_to_neighbours_A": {"Mo": [1.95, 1.95, 1.96]}, "guest_Voronoi_volume_A3": 14.5, "largest_move_of_the_host_A": 0.04, "guest_Bader_charge_e": -0.44, "segregation_energy_eV": -0.87}}, {"form": "interstitial, 1.1 Å from the plane", "such_places_per_nm2": 0.84, "r²SCAN": {"nearest_site_of_the_clean_cell_A": 1.83, "guest_to_neighbours_A": {"Mo": [1.83, 1.93, 2.01]}, "guest_Voronoi_volume_A3": 14.5, "largest_move_of_the_host_A": 0.13, "guest_Bader_charge_e": -0.42, "segregation_energy_eV": -0.78}}, {"form": "in place of Mo, 1.4 Å from the plane", "such_places_per_nm2": 0.84, "r²SCAN": {"site_without_the_guest": {"neighbours": "1 O at a mean 2.12 Å and 10 Mo at a mean 2.86 Å", "Voronoi_volume_A3": 15.0}, "guest_off_that_site_A": 1.24, "guest_to_neighbours_A": {"Mo": [1.92, 1.94, 2.05]}, "guest_Voronoi_volume_A3": 13.6, "largest_move_of_the_host_A": 0.31, "guest_Bader_charge_e": -0.44, "segregation_energy_eV": -0.43}}], "lowest_form": {"segregation_energy_eV": {"r²SCAN": -1.08, "PBEsol": -1.02, "RPBE": -0.97}, "agreement": "The methods agree on the sign. In r²SCAN, PBEsol and RPBE the interface binds the guest. They span 0.11 eV, or 10% of the largest."}, "cohesion": {"method": "The cell is parted between its two materials by 13 Å of vacuum, with a dipole correction, and relaxed. The change in the work of separation is the guest's energy on the faces less that in its lowest form at the interface (Rice and Wang's measure), so a positive one strengthens it and a negative one embrittles it. This is ideal brittle parting, with no plasticity, and it matters only as far as the guest gathers there. r²SCAN relaxed 8 of the potential's forms on the faces. The two materials stay joined at the cell's second interface.", "lab_check": "This sort missed its lab check, of the sign of a guest's effect on adhesion. With the guest in the lowest form that counted on either face, r²SCAN (in some cases r²SCAN+rVV10) had the right sign in 12 of 13 cases where it lowers a measured adhesion, and in 6 of 11 where it raises one (3 of 11 before we found values on oxides' faces unsound, and stopped counting them). With the guest kept on the wire's face those were 9 of 13 and 9 of 11. Most of the measurements are loose, and a bare face can be far more reactive than a real one.", "doubts": ["The bare oxygen-rich face is far more reactive than a real one, and the lowest way of pairing its oxygens wasn't searched for.", "Some of these results are doubtful; see the notes after them."], "with_the_guest_on_the_face_of_the_wire": {"form": "added, 1.0 Å beyond the outermost plane of the face of Mo", "r²SCAN": {"guest_to_neighbours_A": {"Mo": [1.97, 2.02, 2.03]}, "largest_move_of_the_host_A": 0.04, "guest_Bader_charge_e": -0.54, "change_in_work_function_eV": 0.01, "segregation_energy_eV": -1.53}, "change_in_work_of_separation_eV_per_guest": {"r²SCAN": -0.45, "PBEsol": -0.44, "RPBE": -0.47}, "at_this_coverage": {"r²SCAN": {"J_m2": -0.06, "percent_of_the_clean_work": -1.0}}, "agreement": "The methods agree on the sign. In r²SCAN, PBEsol and RPBE it lowers the work of this parting, which may not be the easiest. They span 0.03 eV, or 6% of the largest."}, "with_the_guest_on_the_face_of_the_other_material": "No value is given. That parting may be the easier one.", "notes_on_the_results": {"doubts": ["In r²SCAN, PBEsol and RPBE, on the faces, the cell without the guest is magnetic, and the guest can change its moments.", "The clean Mo parts more easily within itself, so this isn't where the joint would break, and its own atoms may also gain by staying on the other face.", "So its faces are metastable, and the value of a guest that disturbs them is unsure by up to about 4.3 eV."]}}, "structure": {"about": "The lowest form at the interface, relaxed in r²SCAN, in Å, from the guest outwards. The interface is normal to z.", "cell": [[-5.457, 7.718, 0.0], [-11.824, -5.145, 0.0], [0.071, -0.825, 23.797]], "atoms": "H 0.00 0.00 0.00; Mo -0.60 1.07 -1.34; Mo 0.52 -1.13 -1.35; O 2.14 -1.11 0.10; O -2.20 1.05 0.17; O -1.58 -0.90 1.93; O 1.76 0.69 2.06; Si -2.76 -0.17 1.10; O -0.35 2.98 -0.14; Si 2.82 0.05 1.03; O 0.31 -3.08 -0.09; Mo 2.25 1.42 -1.72; Mo -2.31 -1.44 -1.70; O 3.44 1.16 0.03; O -3.49 -1.19 0.06; Si 1.20 1.92 2.91; O -0.27 1.51 3.40; Si -1.31 -2.09 3.00; Mo 1.31 -0.01 -3.68; Mo -1.38 -0.03 -3.68; Mo 3.28 -1.45 -1.61; Mo -3.35 1.41 -1.55; O 1.15 3.26 2.01; Si 0.10 4.00 1.05; O -0.99 -3.46 2.21; Si -0.07 -4.16 1.09; O -0.09 -1.71 3.99; Mo 1.53 3.88 -1.48; Mo -1.42 3.83 -1.70; O -3.86 0.37 2.16; Mo 1.36 -3.89 -1.68; Mo -1.57 -3.92 -1.44; O 4.00 -0.65 1.88; Mo 0.42 2.56 -3.73; Mo -0.48 -2.60 -3.72; O 2.36 -2.18 3.33; O -1.13 4.48 1.97; O 3.15 3.93 0.20; O -3.19 -3.91 0.21; Mo 2.22 -2.57 -3.75; Mo -2.29 2.53 -3.75; Si -1.33 1.82 4.57; Si 3.86 -1.95 2.83; O -2.76 2.05 3.88; Si 1.37 -2.00 4.60; O 2.10 2.27 4.20; O -2.61 -2.35 3.88; O 0.82 5.17 0.18; Si -4.04 1.77 2.95; Mo 4.95 1.29 -1.52; O -0.92 -5.26 0.23; Mo -5.00 -1.32 -1.50; O -4.24 2.94 1.85; Mo 4.08 -0.01 -3.72; Mo 3.16 2.56 -3.77; Mo -4.13 -0.03 -3.70; Mo -3.22 -2.59 -3.76; O -1.31 0.60 5.62; Mo 4.12 3.84 -1.61; O 1.78 -0.76 5.54; Mo -4.18 -3.83 -1.60; Mo 5.72 -1.37 -1.44; Mo -0.48 1.26 -5.95; Mo 0.42 -1.30 -5.96; Mo -5.80 1.34 -1.41; O 4.60 1.62 3.76; Si 4.44 4.25 1.12; O -0.93 3.19 5.32; O 5.31 3.01 1.66; O 6.36 0.28 -0.14; Si 3.56 2.15 4.87; O -6.41 -0.30 -0.13; Si -4.33 -4.67 1.08; Mo 2.25 1.27 -5.96; O 4.76 -1.68 4.12; Mo -2.31 -1.30 -5.95; Si -3.81 -2.08 4.91; O 1.43 -3.36 5.49; Mo 2.26 5.14 -3.64; Mo -2.33 -5.17 -3.63; O -4.94 -3.95 2.39; O -3.56 -0.70 5.72; Mo 5.02 -2.63 -3.75; O -5.33 1.67 3.88; Mo -5.08 2.58 -3.73; O -5.17 -1.94 4.05; Mo 3.15 -1.30 -5.96; Mo -3.22 1.26 -5.97; Si 5.86 2.28 2.98; Si -2.29 -0.23 6.61; O 1.88 5.64 3.94; O 3.45 1.17 6.14; Mo 1.35 3.84 -5.94; Si 2.55 -0.01 6.74; Mo -1.40 -3.88 -5.94; Mo -1.39 3.85 -5.96; Mo 1.33 -3.89 -5.97; O -0.90 -4.45 5.75; O -2.45 -5.65 3.97; Mo 5.88 2.56 -3.75; Si 3.10 6.19 3.03; O -1.62 -1.54 7.27; O 4.05 3.57 5.41; Si -0.30 3.89 6.63; Mo 6.78 -0.04 -3.71; Si 0.45 -4.07 6.57; Mo -6.83 0.00 -3.72; O -3.86 -3.29 5.97; Mo 4.98 1.26 -5.95; Mo -5.04 -1.31 -5.96; O 0.77 2.93 7.34; O 1.49 0.53 7.84; Si 6.14 -1.58 4.92; O -7.71 -0.10 2.49; Mo 4.06 3.86 -5.96; Mo -4.12 -3.89 -5.96; O 8.02 -0.91 1.65; Mo 1.33 -0.02 -8.19; Mo -1.38 -0.03 -8.20; O -2.62 0.69 7.87; O 6.33 -0.07 5.45; O 3.59 -0.96 7.51; O 0.26 -3.07 7.80; Si -6.57 1.92 4.87; Mo 5.89 -1.31 -5.95; Mo -5.94 1.26 -5.95; Mo 0.42 2.56 -8.18; Mo -0.50 -2.58 -8.20; Si 0.94 1.88 8.52; O -4.42 2.30 7.23; Si -0.86 -2.19 8.54; Mo 2.23 -2.59 -8.19; Mo -2.30 2.54 -8.19; O -6.65 0.69 5.89; O 6.01 -2.54 6.21; Mo 3.16 2.54 -8.17; Mo 4.06 -0.03 -8.18; Mo -3.20 -2.59 -8.18; Mo -4.11 -0.02 -8.19; Si -4.68 -4.50 6.64; O 3.95 -3.49 7.66; Mo 3.16 6.42 -5.94; Si -3.74 1.62 8.52; Si 3.60 -2.19 8.55; O -0.40 1.68 9.41; O -5.95 -1.33 7.40; O -0.22 -1.10 9.57; Mo -0.49 5.12 -8.17; O 3.47 4.81 7.63; Si -7.17 -0.65 6.58; Mo 2.24 5.13 -8.18; O 2.22 -2.24 9.41; Mo -2.30 -5.18 -8.16; O -3.73 -5.60 7.32; Mo -5.05 2.57 -8.18; O 6.19 1.27 7.80; O 2.00 2.46 9.68; O -1.68 -3.18 9.54; O -3.05 2.70 9.55; Mo 5.88 2.56 -8.18; O -4.24 -2.16 9.36; Mo -0.47 1.25 -10.43; Si -5.64 -2.43 8.54; Mo 0.45 -1.31 -10.48; O -4.68 0.70 9.49; Mo 6.80 -0.01 -8.16; Mo -6.85 -0.02 -8.17; Mo 2.22 1.28 -10.43; Mo -2.34 -1.29 -10.50; Mo -3.23 1.30 -10.39; Mo 3.12 -1.29 -10.44; O 4.74 -2.00 9.70; Mo 1.36 3.84 -10.36; Mo 1.39 -1.00 11.02; Mo -1.42 -3.86 -10.40; Mo 1.35 -3.91 -10.39; Mo -1.42 3.85 -10.43; O -2.04 -6.09 9.22; O 5.03 2.72 9.71; Mo -1.42 -0.68 11.26; Mo 0.54 1.84 11.26; Mo -2.07 1.75 11.15; Mo 4.99 1.27 -10.38; Mo -5.01 -1.32 -10.44; Mo -3.99 -0.80 10.99; Mo 3.25 1.64 11.19; Mo 2.14 -3.51 11.05; Mo 4.03 3.85 -10.43; Mo -0.44 -3.58 11.26; Mo -4.08 -3.89 -10.41; Mo -3.19 -3.31 11.02; Mo 5.90 -1.31 -10.42; Mo -5.94 1.25 -10.42; Mo 4.12 -0.76 11.31; Si 8.53 -1.55 8.41; Mo 2.24 4.32 11.09; Mo -0.39 4.38 11.33; O 7.39 -1.97 9.49; Mo -5.07 1.70 11.31; Mo 3.14 6.42 -10.39; Mo -2.18 -6.05 11.17; Mo 5.97 1.65 11.33; Mo 6.91 -0.83 11.24; Mo -6.90 -0.89 11.30"}, "run_times": ["relaxations with the learned potential PET-MAD, which propose the guest's sites, 3 runs (128 to 203 atoms): 63 to 1,669 s each on 16 vCPUs (AMD EPYC, Intel Xeon).", "r²SCAN relaxation, 3 runs (128 to 129 atoms): 162 to 376 s each on 8 vCPUs (AMD EPYC).", "r²SCAN single point, with a search for lower electronic states, in the DFT code, 8 runs (128 to 204 atoms): 35 to 187 s each on one H200.", "PBEsol stresses of the perfect crystal, for its lattice, in the DFT code (1 atoms): 5 s on 16 vCPUs (AMD EPYC).", "PBEsol single point, with a search for lower electronic states, in the DFT code, 6 runs (128 to 204 atoms): 31 to 121 s each on one H200.", "RPBE stresses of the perfect crystal, for its lattice, in the DFT code (1 atoms): 4 s on 16 vCPUs (AMD EPYC).", "RPBE single point, with a search for lower electronic states, in the DFT code, 8 runs (128 to 204 atoms): 22 to 167 s each on one H200.", "r²SCAN relaxation, 12 runs (203 to 204 atoms): 14 to 112 s each on one H200.", "r²SCAN relaxation, 8 runs (203 to 204 atoms): 325 to 481 s each on 16 vCPUs (AMD EPYC, Intel Xeon).", "r²SCAN single point, with a search for lower electronic states, in the DFT code (203 atoms): 56 s on one H100.", "r²SCAN single point, with a search for lower electronic states, in the DFT code, 6 runs (203 to 204 atoms): 1,250 to 1,735 s each on 16 vCPUs (AMD EPYC, Intel Xeon).", "PBEsol single point, with a search for lower electronic states, in the DFT code, 2 runs (203 atoms): 31 to 116 s each on one H100."]}